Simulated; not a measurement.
{"formula": "Ca4Zn3Sn", "space_group": "R-3m", "property": "Bader charges", "method": {"name": "r²SCAN, with Bader's analysis of the density", "program": "our DFT code", "known_error": "In our tests on over 100 crystals, our DFT code's and VASP's mean charges of an element differed by 0.01 e in the median, and by about 0.3 e at most, in perchlorates, where our DFT code's match a calculation with all the electrons."}, "notes": ["Sites are numbered by element in the order of the structure's list, and are given only where an element's atoms differ by 0.05 e or more.", "A Bader charge is not an oxidation state: in a salt it's usually smaller, and in an alloy it also counts how the atoms share the space.", "Our own script averages the atoms' charges, and gives any maximum of the density on a bond between two like atoms of a non-metal or metalloid to those atoms.", "Electrons between the atoms, as in an electride, count as an atom's unless the density has a maximum there.", "The values leave out spin–orbit coupling."], "structure": {"cell": {"a": 5.227, "c": 25.782}, "sites": [["Ca", "6c", 0, 0, 0.1227], ["Ca", "6c", 0, 0, 0.3735], ["Zn", "3a", 0, 0, 0], ["Zn", "6c", 0, 0, 0.2538], ["Sn", "3b", 0, 0, 0.5]], "relaxed_in": "r²SCAN", "starting_structure": "a calculated one from the Alexandria database"}, "values": {"mean_charges_e": {"Ca": 1.31, "Zn": -1.14, "Sn": -1.8}, "charges_of_unlike_sites_e": {"Zn1": -1.35, "Zn2": -1.04}, "mean_basin_volumes_Å3": {"Ca": 15.3, "Zn": 32.5, "Sn": 44.4}}, "ground_state": {"method": "r²SCAN", "program": "our DFT code", "energy_above_hull_meV_per_atom": 97, "magnetic_order": "none"}, "run_times": {"this_property": ["Our DFT code, r²SCAN single point with Bader charges (8 atoms, 500 k-points): 19 s on 4 vCPUs (AMD EPYC)."]}}